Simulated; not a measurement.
{"formula": "Sr6GaAl2", "space_group": "Immm", "property": "orbital make-up of the electronic states", "method": {"name": "r²SCAN, with Löwdin's projections of the states", "program": "our DFT code", "known_error": "In our tests on 61 crystals, our DFT code and VASP agreed within 0.05 eV on a centre and 1 point on a share nine times in ten, but another choice of orbitals often changes a share by 10 to 60% of itself, and typically moves a centre by 0.1 eV, or by 0.3 for an early metal's d and 0.7 for a metal's p."}, "notes": ["Our DFT code projects the states on free atoms' orbitals, made orthogonal by Löwdin's method, and our own script averages over energy, so counts and shares are approximate."], "caution": "The crystal's structure or ground state is in some doubt; see the notes after the results.", "values": {"filled_shells": null, "shares_at_the_fermi_level_percent": null}, "structure": {"cell": {"a": 11.056, "b": 10.932, "c": 11.435}, "sites": [["Sr", "8l", 0, 0.195, 0.2524], ["Sr", "8m", 0.29, 0, 0.3308], ["Sr", "8n", 0.2615, 0.1755, 0], ["Ga", "2a", 0, 0, 0], ["Ga", "2c", 0.5, 0.5, 0], ["Al", "4g", 0, 0.3678, 0], ["Al", "4j", 0.5, 0, 0.1132]], "relaxed_in": "r²SCAN", "starting_structure": "a calculated one from the Alexandria database"}, "ground_state": {"method": "r²SCAN", "program": "our DFT code", "energy_above_hull_meV_per_atom": 86, "magnetic_order": "ferromagnetic", "kind_of_order_is_decided_in_this_method": false}, "notes_on_the_results": {"notes": ["A run for this analysis departs from the ground state's: a moment differs by 2.27 μB. So one of the two isn't converged, or they are in different states. For that reason its figures, which follow, don't count as the crystal's values. Filled states per atom, of the shells that this analysis covers, with their centre, and in brackets their mean energies around the 10% and the 90% mark: Ga 4s, 1.7 electrons at −5.34 eV (−5.91 to −3.50); Ga 4p, 3.4 electrons at −0.72 eV (−1.88 to −0.16); Al 3p, 3.0 electrons at −1.11 eV (−3.10 to −0.18). Energies are from the Fermi level, and states are counted down to −17 eV. A shell may have gaps between its marks, and a little weight in a distant band can pull either one far out.", "A run for this analysis departs from the ground state's: a moment differs by 2.27 μB. So one of the two isn't converged, or they are in different states. For that reason its figures, which follow, don't count as the crystal's values. States at the Fermi level, per eV and per atom of each element: Sr 4d 0.473, Ga 4s 0.013, Ga 4p 1.109 and Al 3p 1.057. So the states there are 43% Sr 4d, 17% Ga 4p, 32% Al 3p and 8% in other orbitals. The d shell of Sr is wide enough to take in part of its neighbours' states, so its share can be too high. All the states, of both spins, per eV and atom: 0.733 at the Fermi level. Below it they average 0.985 over 0.3 eV and 0.797 over 1.5 eV, and above it 0.589 and 0.733. Within 1.5 eV of the Fermi level, and averaged over about 0.1 eV, that density is highest (1.26) at −0.35 eV, and stays above half of that from −0.88 to +0.08 eV. It is lowest (0.47) at the lower end of that range.", "The remaining notes are on the crystal's structure and ground state.", "The crystal's relaxation moved far from the starting structure.", "DFT often gives a metal weak moments that the real one lacks, so this one's may not be real."]}, "run_times": {"this_property": ["Our DFT code, r²SCAN single point with density of states, 2 runs (18 atoms, 5×5×5 k-mesh, 9×9×9 k-mesh for the density of states, spin-polarised): 14 to 36 min each on 16 vCPUs (Intel Xeon).", "Our DFT code, r²SCAN single point with density of states, 2 runs (18 atoms, 7×7×7 k-mesh, 9×9×9 k-mesh for the density of states, spin-polarised): 14 to 25 min each on 32 vCPUs (Intel Xeon).", "Together these used 34 vCPU-hours.", "Of these, the runs added for the analysis of the shells (methods run: r²SCAN) used 11 vCPU-hours.", "Of these, the runs added for the analysis of the Fermi level (methods run: r²SCAN) used 23 vCPU-hours.", "A calculation may also rest on runs that weren't added for it."]}}